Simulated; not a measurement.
{"formula": "TiSnO3", "space_group": "P2_1/m", "property": "point defect", "of": {"defect": "Ti vacancy"}, "method": {"name": "r²SCAN+rVV10 supercell at one k-point, searched from several starting structures in PBEsol, corrected for its size, and set against HSE06's band edges", "program": "VASP 6.6.1, with our DFT code for the band edges and the permittivity, and pydefect 0.10.1 for the correction"}, "notes": ["Charges from +2 to −4 were calculated, in a supercell of 60 atoms whose images lie 9.6 Å apart. There, at one mean-value k-point, away from Γ, VASP relaxed 47 defect structures with PBEsol, and then, with r²SCAN+rVV10, the best at each charge that the defect held. A relaxation stops, often at its first step in the second functional, once it is predicted to gain under 4 meV more in the first or 8 meV in the second, and that gain is counted. One that runs out of steps may have up to 50 meV left. The size correction (after Kumagai and Oba) uses a static permittivity of 11 to 38 by axis.", "The remaining notes are on the crystal's structure and ground state.", "The gap in r²SCAN+rVV10 is typically 20 to 30% too narrow, by our tests."], "caution": "Some of these results are doubtful; see the notes after them.", "structure": {"cell": {"a": 6.151, "b": 3.658, "c": 6.702, "beta": 111.4}, "sites": [["Ti", "2e", 0.0178, 0.25, 0.1936], ["Sn", "2e", 0.4196, 0.25, 0.7225], ["O", "2e", 0.0532, 0.25, 0.902], ["O", "2e", 0.3091, 0.25, 0.3865], ["O", "2e", 0.8059, 0.25, 0.3269]], "relaxed_in": "r²SCAN+rVV10", "starting_structure": "a calculated one from the Alexandria database"}, "values": {"host_band_gap_eV": 3.09, "stable_charges": [1, 0, -2, -4], "further_charges_may_be_stable": true, "transition_levels": [{"charges": "+1/0", "above_valence_band_eV": 0.38, "below_conduction_band_eV": 2.7}, {"charges": "0/-2", "above_valence_band_eV": 0.71, "below_conduction_band_eV": 2.38}, {"charges": "-2/-4", "above_valence_band_eV": 2.17, "below_conduction_band_eV": 0.92}], "formation_energy_with_fermi_level_at_valence_band_top_eV": {"+1": 2.71, "0": 3.1, "-1": 3.95, "-2": 4.51, "-4": 8.85}, "formation_energy_with_fermi_level_in_mid_gap_eV": 1.42, "growth_for_these_energies": {"favours_the_defect": "most", "chemical_potentials_from_elements_at_0_K_eV": {"Ti": -4.28}, "in_equilibrium_with": ["the phases into which the crystal would decompose, in its place", "elemental Sn", "solid SnO₂ from the Materials Project", "solid TiO₂ from the Materials Project"]}, "unpaired_electrons": {"+1": 1, "0": 0, "-2": 0, "-4": 0}, "capture_of_a_carrier": {"charge_before": 0, "captures": "electron", "zero_phonon_line_eV": 2.23, "relaxation_energy_eV": 1.17, "mean_phonon_energy_meV": 42, "huang_rhys_factor": null, "classical_barrier_to_nonradiative_capture_eV": 0.24, "emission_peak_if_radiative_eV": 1.06, "emission_width_at_300_K_eV": 0.64}}, "ground_state": {"method": "r²SCAN+rVV10", "program": "our DFT code", "energy_above_hull_meV_per_atom": 68, "magnetic_order": "none"}, "notes_on_the_results": {"notes": ["Aligned by the mean electrostatic potential, HSE06's valence-band top lies 0.28 eV below r²SCAN+rVV10's, and its conduction-band bottom 0.60 eV above r²SCAN+rVV10's, whose gap is 2.20 eV with the supercell's settings. These values leave out spin–orbit coupling, which hardly changes the ground state's gap. Unless it is said below, a deep level stays put while those edges move, so its depth changes by that edge's shift.", "The level (0/−2) takes more than one electron at once (negative U), and there the charge −1 lies 0.15 eV higher. The level (−2/−4) takes more than one electron at once (negative U), and there the charge −3 lies 1.02 eV higher with its hole self-trapped (and its self-interaction taken out).", "At a charge of −4, one O atom nearby moves 1.1 Å away from the site, and then has 1 Ti at 2.10 Å, 2 Sn at 2.10 to 2.25 Å and 1 O at 2.49 Å. At a charge of −2, one Sn atom nearby moves 2.6 Å towards the site, and then has 6 O at 1.95 to 2.29 Å. At a charge of 0, one Sn atom nearby moves 2.7 Å towards the site, and then has 6 O at 1.99 to 2.27 Å. At a charge of +1, with one unpaired electron and 43% of the atoms' spin on one Sn, one Sn atom nearby moves 2.6 Å towards the site, and then has 6 O at 1.99 to 2.30 Å.", "These energies put the crystal 68 meV per atom above its competing phases of other formulas, so it is taken as level with them, which narrows the chemical potentials' range or fixes them.", "At a charge of 0 the defect can capture an electron from the conduction-band bottom, which frees 2.23 eV. The atoms then move, by 7.1 amu^½ Å in mass-weighted distance, and give 1.17 eV to phonons, so the emission peaks at 1.06 eV. Of that relaxation, 0.27 eV is the correction for the cell's size, mostly for the ions' polarisation beyond it. The motion and its forces are only those within the cell. By the forces that set off that motion, the phonons' mean energy is 42 meV, and so the Huang–Rhys factor is 28. That makes the band 0.52 eV wide at half its height in the cold, and 0.64 eV at 300 K. The two states' parabolas cross 0.24 eV up, which is the classical barrier to capture without light. Any error in HSE06's gap passes into these energies. This capture is at the level (0/−1), 0.86 eV above the valence-band top and 2.23 eV below the conduction-band bottom. That isn't among the levels above, since the state at a charge of −1 misses being stable by 0.15 eV where it comes nearest. In that state, with one unpaired electron and 42% of the atoms' spin on one Sn, one Sn atom nearby moves 2.6 Å towards the site, and then has 6 O at 1.96 to 2.29 Å. Stiff modes rule the phonons' mean energy, and far softer ones the atoms' motion, so that Huang–Rhys factor can't be trusted. The electron is taken from its band's edge, though by this method it first traps itself in this crystal, by 0.47 eV, which would lower the zero-phonon line by as much. In our tests in GaN, this method's emission peaks were 0.15 to 0.9 eV too low.", "At a charge of +2 and −2 at least one starting structure didn't settle, or rearranged the whole cell, and is left out. At a charge of −2 or above, the vacancy's holes can bond the anions around it in many ways. So further starting structures brought those anions together, or moved one towards the empty site. The most promising new structures, if any, were also relaxed in r²SCAN+rVV10, and count where it finds them clearly lower. A still lower one isn't ruled out.", "With the Fermi level at the valence-band top, Sn on Ti's site and a distant vacancy of Sn together cost 1.0 eV less, so there this vacancy may turn into such a pair.", "With the Fermi level at the valence-band top, the formation energy is 5.00 eV at a charge of +2 and 7.70 eV at −3. By these runs those charges are never stable, and in a larger cell the defect may not keep +2.", "O₂ is taken as no richer than at 1000 K and 1 bar, and all else is at 0 K. With the Fermi level less than 0.87 eV below the conduction-band bottom its energy is below zero, so it would form until it had pushed the Fermi level back. No growth is in equilibrium with so unstable a crystal. Its own atoms' chemical potentials are on average 0.07 eV higher than those that are used, and one element's may be many times that, which would shift the formation energies, but not the levels.", "The size correction reaches 1.7 eV, so the energy at a charge of −4 is less sure. By this method, the last hole at a charge of +1 is bound hardly more deeply, if at all, than one that traps itself in the perfect crystal, which gains perhaps 0.30 eV with its self-interaction avoided. So it may belong or pass to the host, and that charge may not be stable. Only the nearest neighbours are listed, so longer bonds may be left out. In such a compound of Ti, HSE06's gap may be too wide as well as too narrow, and the levels' depths err with it. The edges' error also passes into the formation energies of charged states, and of those with a shallow or localised carrier.", "The remaining notes are on the crystal's structure and ground state.", "Another structure of this formula, one from the Materials Project in space group R-3, lies 41 meV per atom below the crystal."], "on_the_method": {"known_error": "This sort of defect wasn't checked systematically, but donors' levels deeper than 0.1 eV were 0.4 eV from measured ones on average, and anion vacancies' 0.6 eV; formation energies were 0.5 eV off for Schottky and Frenkel pairs, nearly all in halides, and a like calculation of neutral oxygen vacancies was 0.8 eV off."}}, "run_times": {"this_property": ["Our DFT code, r²SCAN single point, 2 runs (10 atoms): 5 s (80 k-points) and 7 s (270 k-points) on 4 vCPUs (AMD EPYC).", "Our DFT code, r²SCAN single point with band energies, 2 runs (10 atoms, 80 k-points): 5 s (bands at 19 k-points) and 9 s (bands at 138 k-points) on 4 vCPUs (AMD EPYC).", "Our DFT code, HSE06 single point with band energies (10 atoms, 80 k-points, bands at 5 k-points): 61 s on 16 vCPUs (AMD EPYC).", "Our DFT code, r²SCAN single point with band energies (10 atoms, 128 k-points, bands at 4 k-points): 8 s on 4 vCPUs (AMD EPYC).", "Our DFT code, r²SCAN DFPT Γ-point phonons, permittivity and Born charges with their ground state (10 atoms, 96 k-points, further k-points of its own for the field's response): 33 s on 16 vCPUs (Intel Xeon).", "pydefect, finite-size charge corrections, 52 runs: 2 to 5 s each on 4 vCPUs, summing to 2.2 min.", "Its runs, timed or not, include those on the perfect crystal, and any on an element, but not those behind its hull of competing phases."]}}